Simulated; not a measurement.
{"formula": "La9Al3N2", "space_group": "P-3m1", "property": "Bader charges", "method": {"name": "r²SCAN, with Bader's analysis of the density", "program": "our DFT code", "known_error": "In our tests on over 100 crystals, our DFT code's and VASP's mean charges of an element differed by 0.01 e in the median, and by about 0.3 e at most, in perchlorates, where our DFT code's match a calculation with all the electrons."}, "notes": ["Sites are numbered by element in the order of the structure's list, and are given only where an element's atoms differ by 0.05 e or more.", "A Bader charge is not an oxidation state: in a salt it's usually smaller, and in an alloy it also counts how the atoms share the space.", "Our own script averages the atoms' charges, and gives any maximum of the density on a bond between two like atoms of a non-metal or metalloid to those atoms.", "Electrons between the atoms, as in an electride, count as an atom's unless the density has a maximum there.", "The remaining notes are on the crystal's structure and ground state.", "r²SCAN can give a metal moments that are too large, or that the real one lacks, and can choose the wrong order."], "caution": "The crystal's structure or ground state is in some doubt; see the notes after the results.", "structure": {"cell": {"a": 7.173, "c": 8.782}, "sites": [["La", "3e", 0.5, 0, 0], ["La", "6i", 0.1706, 0.8294, 0.3295], ["Al", "1a", 0, 0, 0], ["Al", "2d", "1/3", "2/3", 0.6656], ["N", "2d", "1/3", "2/3", 0.1735]], "relaxed_in": "r²SCAN", "starting_structure": "a calculated one from the Alexandria database"}, "values": {"mean_charges_e": {"La": 1.0, "Al": -1.76, "N": -1.81}, "charges_of_unlike_sites_e": {"La1": 1.14, "La2": 0.94}, "mean_basin_volumes_Å3": {"La": 26.9, "Al": 40.0, "N": 13.7}, "electrons_outside_the_atoms_per_formula_unit": 0.15}, "ground_state": {"method": "r²SCAN", "program": "our DFT code", "energy_above_hull_meV_per_atom": 44, "magnetic_order": "ferromagnetic", "kind_of_order_is_decided_in_this_method": false}, "notes_on_the_results": {"notes": ["The density has maxima away from the nuclei, whose 0.15 electrons per formula unit belong to no atom.", "The remaining notes are on the crystal's structure and ground state.", "The magnetic order is undecided, since a rougher run with opposed spins, which are slight within the atomic spheres, ended near or below parallel spins and wasn't followed up."]}, "run_times": {"this_property": ["Our DFT code, r²SCAN single point with Bader charges (14 atoms, 288 k-points, spin-polarised): 47 s on 16 vCPUs (AMD EPYC)."]}}